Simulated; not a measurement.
{"formula": "Cu2HgSiTeS3", "space_group": "Cm", "property": "electric field gradients and quadrupole couplings", "method": {"name": "r²SCAN", "program": "dft", "known_error": "These runs use's own PAW data, which differ from the ground state's."}, "notes": ["The gradients are for atoms at rest. Vzz is the tensor's principal value of largest size. A coupling is the size of eQVzz/h, for the isotope's tabulated quadrupole moment Q (Stone, IAEA, INDC(NDS)-0833, 2021). A site's number counts its element's sites in the structure's order.", "Spin–orbit coupling is left out, which can move the gradients at and beside Hg and Te. In our tests it moved some heavy elements' by next to nothing, and Bi's in Bi₂Se₃ by over half.", "We haven't compared a gradient at Hg with measurement, so the known error doesn't cover it.", "The remaining notes are on the crystal's structure and ground state.", "The ground state's two gaps alone don't show whether spin–orbit coupling has inverted the bands.", "r²SCAN puts Cu's and Ag's filled d levels too high, so such a compound's gap is typically 0.6 to 1.1 eV too narrow, and can close."], "values": {"sites": {"Cu": {"Vzz_1e21_V_per_m2": 1.91, "asymmetry": 0.13, "isotope": "63Cu", "quadrupole_coupling_size_MHz": 10.2, "highest_NQR_line_MHz": 5.11}, "Hg": {"Vzz_1e21_V_per_m2": -19.0, "asymmetry": 0.65, "Vzz_axis": "along a", "isotope": "201Hg", "quadrupole_coupling_size_MHz": 178, "highest_NQR_line_MHz": 95.3}, "Si": {"Vzz_1e21_V_per_m2": 0.86, "asymmetry": 0.06}, "Te": {"Vzz_1e21_V_per_m2": -36.8, "asymmetry": 0.76}, "S1": {"Vzz_1e21_V_per_m2": -9.07, "asymmetry": 0.78, "isotope": "33S", "quadrupole_coupling_size_MHz": 15.2, "highest_NQR_line_MHz": 8.34}, "S2": {"Vzz_1e21_V_per_m2": 9.26, "asymmetry": 0.05, "isotope": "33S", "quadrupole_coupling_size_MHz": 15.5, "highest_NQR_line_MHz": 7.77}}}, "structure": {"cell": {"a": 8.026, "b": 7.975, "c": 6.559, "beta": 125.86}, "sites": [["Cu", "4b", 0, 0.2242, 0], ["Hg", "2a", 0.4974, 0, 0.4831], ["Si", "2a", 0.9566, 0, 0.454], ["Te", "2a", 0.341, 0, 0.7563], ["S", "2a", 0.8876, 0, 0.7272], ["S", "4b", 0.348, 0.2834, 0.2122]], "relaxed_in": "r²SCAN", "starting_structure": "a calculated one from the Open Quantum Materials Database"}, "ground_state": {"method": "r²SCAN", "program": "dft", "energy_above_hull_meV_per_atom": 91, "magnetic_order": "none"}, "run_times": {"this_property": ["r²SCAN single point with electric field gradients (8 atoms, 245 k-points): 56 s on 4 vCPUs (Intel Xeon)."]}}